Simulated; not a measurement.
{"what": "Decomposition of Mo(CO)6 in the gas", "formula": "MoC6O6", "about": "The first step by which one uncharged molecule falls into two, in the gas, which competes with atomic layer deposition. Routes of several steps, chains of radicals, reactions between molecules and those on surfaces weren't searched, and any of them can be far faster. The molecule is a precursor, a co-reactant or a possible by-product of a cycle that deposits a conductor, and may never have been made. Formulas show which atoms are joined, and no multiple bonds.", "method": {"program": "The DFT code, in Gaussian basis sets, with all electrons and scalar relativity (X2C), but for the values that are marked as in plane waves.", "search": "The learned potential OrbMol-v2 searched each species' shapes, conformers and spins. It also ranked the breaking of every bond outside a ring, and the usual eliminations, in which an atom or group moves through a ring of up to six to another that then leaves. It sought the saddles of up to six with low products. DFT followed the loss of each ligand from a metal, and what the potential found likeliest of the rest. Retro-ene steps, those that break two bonds of a ring, and most within one alkyl group weren't searched.", "structures": "The lowest few forms of each low spin, and the saddles, were relaxed in PBE0-D3(BJ), which also gave the harmonic vibrations. That used x2c-TZVPPall on C and H, and the energies' basis on other atoms.", "energies": "Single points on those structures, each with a search for lower electronic states, in x2c-TZVPPall (quadruple zeta from K on) with added diffuse functions, and with no counterpoise correction. Open shells are unrestricted, and so is a singlet where that lowers it. Each species has the spin that is lowest in ωB97M-V, which is the main method, and a saddle has the molecule's. ωB97M(2) is a double hybrid, which can fail badly for a partly filled d shell.", "CCSD(T)": "On restricted Hartree–Fock orbitals, in x2c-TZVPPall, plus MP2's change on going to x2c-QZVPPall with added diffuse functions. Hf to Hg instead have cc-pwCVTZ-PP and cc-pwCVQZ-PP, with core potentials. The valence is correlated, with any shells just under it. It isn't extrapolated to a complete basis.", "plane_waves": "Four functionals that are used on metals' surfaces are shown for comparison, and enter no rate. They are PAW single points on the same structures and spins, with 10 Å or more between periodic images, and cutoffs centred on 510 or 570 eV. RPBE has no dispersion, and optB88-vdW is close kin to rev-vdW-DF2, so their agreement shows little.", "thermal_terms": "An ideal gas of rigid rotors with unscaled harmonic vibrations, in one conformer. The entropy of modes under about 100 cm⁻¹ is damped by Grimme's formula. All the methods share these terms, and the spin–orbit shift.", "charges_and_bond_orders": "Intrinsic charges come from the DFT code's own form of intrinsic atomic orbitals, and bond orders are Wiberg–Mayer indices in similar orbitals.", "rates": "A channel with a saddle has transition-state theory's rate, with no tunnelling. One without is a rough ceiling, as no path was calculated: the equilibrium constant, times the rate at which its products would rejoin at every collision of hard spheres 5 Å across. That ceiling and kT/h cap every channel. A barrier to rejoining, a change of spin or the need to line up can make the real rate lower by powers of ten. Each is then slowed to 100 Pa of N2 by Lindemann and Hinshelwood's formula, with strong collisions and harmonic states. They're forward rates alone, and an error of 10 kJ/mol changes one 8-fold at 300 °C. The shared entropies' error can be tenfold too, and isn't in the spread."}, "check_against_measurements": "On 25 measured binding enthalpies of neutral ligands (mostly CO on transition metals, and amines and ethers on group 13), ωB97M-V is off by a mean of 13 kJ/mol (12%), and misses the marks that were set beforehand. Against 5 measured rates of silanes' and aluminium alkyls' eliminations at high pressure, the rates were off by a mean factor of 18.1 in ωB97M-V, 19.8 in PBE0-D3(BJ) and 86.0 in r²SCAN-D4. As free-energy barriers, in ωB97M-V, 8 differences between them of over 0.2 eV (0.68 on average) were 29% off, and 100% had the right sign. So ωB97M-V missed our pass mark (tenfold, with differences under 50% off and 85% right in sign). No transition metal's rate was checked, nor the slowing at low pressure.", "searched": {"starts_of_the_molecule": 32, "channels_ranked_by_the_learned_potential": 3, "saddles_sought": 0, "saddles_that_it_found": 0}, "channels": [{"reaction": "Mo(CO)6 → Mo(CO)5 + CO", "how": "a ligand leaves the metal", "products_less_the_molecule": {"enthalpy_at_298_K_kJ_per_mol": {"ωB97M-V": 154.9, "PBE0-D3(BJ)": 170.3, "r²SCAN-D4": 170.4, "ωB97M(2)": 167.1, "CCSD(T)": 159.4}, "agreement": "They agree on its sign, and span 15 kJ/mol, or 10% of ωB97M-V's.", "the_same_in_plane_waves": {"rev-vdW-DF2": 167.5, "r²SCAN+rVV10": 172.0, "optB88-vdW": 166.0, "RPBE": 137.4}, "spin–orbit_shift_within_those_kJ_per_mol (self-consistent two-component PBE0's)": -0.1, "PBE0-D3(BJ)_entropy_at_298_K_and_1_bar_J_per_mol_K": 167}, "ceiling_on_the_forward_rate_at_300_°C": {"log10_per_s_in_100_Pa_of_N2": {"ωB97M-V": 4.4, "PBE0-D3(BJ)": 3.2, "r²SCAN-D4": 3.2, "ωB97M(2)": 3.5, "CCSD(T)": 4.1}, "in_ωB97M-V": {"at_high_pressure": {"log10_per_s": 4.6, "Arrhenius_energy_kJ_per_mol": 154, "log10_of_the_prefactor_per_s": 18.7}, "log10_of_the_share_of_10_Pa_of_this_reactant_that_this_step_alone_would_split_at_equilibrium": -0.7}}}], "these_channels_together": {"conditions": "10 Pa of the vapour in 100 Pa of N2. In ωB97M-V at 300 °C the fastest is Mo(CO)6 → Mo(CO)5 + CO, which has only a ceiling. It's for single molecules, with no oligomer counted.", "fastest_of_them_at_300_°C": "the same in every method", "log10_of_the_ceiling_on_the_forward_rate_per_s": {"100 °C": {"ωB97M-V": -2.9, "PBE0-D3(BJ)": -5.1, "r²SCAN-D4": -5.1, "ωB97M(2)": -4.6, "CCSD(T)": -3.6}, "200 °C": {"ωB97M-V": 1.6, "PBE0-D3(BJ)": 0.0, "r²SCAN-D4": 0.0, "ωB97M(2)": 0.3, "CCSD(T)": 1.2}, "300 °C": {"ωB97M-V": 4.4, "PBE0-D3(BJ)": 3.2, "r²SCAN-D4": 3.2, "ωB97M(2)": 3.5, "CCSD(T)": 4.1}, "400 °C": {"ωB97M-V": 5.6, "PBE0-D3(BJ)": 5.1, "r²SCAN-D4": 5.1, "ωB97M(2)": 5.2, "CCSD(T)": 5.5}}, "spread_across_methods_in_powers_of_ten": {"100 °C": 2.2, "200 °C": 1.7, "300 °C": 1.2, "400 °C": 0.5}, "°C_at_which_the_ceiling_on_the_forward_rate_reaches_0.01_per_s": {"ωB97M-V": 115, "PBE0-D3(BJ)": 155, "r²SCAN-D4": 155, "ωB97M(2)": 145, "CCSD(T)": 130}, "°C_at_which_Mo(CO)6 → Mo(CO)5 + CO_alone_would_split_1%_of_10_Pa_of_its_reactant_at_equilibrium": {"ωB97M-V": 205, "PBE0-D3(BJ)": 255, "r²SCAN-D4": 255, "ωB97M(2)": 245, "CCSD(T)": 220}}, "species": [{"species": "Mo(CO)6", "spin_in_ωB97M-V": "singlet", "spins_relaxed_in_DFT": ["singlet"], "in_PBE0-D3(BJ)": {"ligands": [{"ligand": "CO", "count": 6, "distances_Å": {"Mo–C": [2.051]}, "summed_bond_order": 0.79, "intrinsic_charge_e": -0.04}], "centre's_charge_e": {"intrinsic": 0.21, "Bader": 1.33}, "dipole_moment_D": 0.0, "highest_filled_level_eV": -7.24, "orbital_gap_eV": 5.42, "zero_point_energy_kJ_per_mol": 130.7, "entropy_at_298_K_J_per_mol_K": 472, "atoms_Å": "Mo 0.000 0.000 0.000; C -0.353 1.154 -1.658; O -0.548 1.793 -2.577; C 1.258 -1.192 -1.097; O 1.954 -1.852 -1.704; C 0.353 -1.154 1.658; O 0.548 -1.794 2.576; C -1.581 -1.206 -0.503; O -2.457 -1.874 -0.781; C 1.581 1.205 0.503; O 2.457 1.873 0.781; C -1.258 1.192 1.097; O -1.955 1.852 1.704"}}, {"species": "Mo(CO)5", "spin_in_ωB97M-V": "singlet", "spins_relaxed_in_DFT": ["singlet", "triplet"], "in_PBE0-D3(BJ)": {"ligands": [{"ligand": "CO", "count": 1, "distances_Å": {"Mo–C": [1.924]}, "summed_bond_order": 1.24, "intrinsic_charge_e": -0.04}, {"ligand": "CO", "count": 4, "distances_Å": {"Mo–C": [2.046]}, "summed_bond_order": 0.82, "intrinsic_charge_e": -0.05}], "centre's_charge_e": {"intrinsic": 0.24, "Bader": 1.26}, "atoms_Å": "Mo 0.000 0.000 0.000; C -1.506 -0.826 -0.867; O -2.404 -1.319 -1.384; C 0.312 -1.757 1.001; O 0.426 -2.762 1.521; C -0.404 1.707 -1.053; O -0.686 2.620 -1.670; C 1.176 -0.667 -1.535; O 1.769 -1.069 -2.419; C -1.266 0.618 1.483; O -2.026 0.928 2.271"}}, {"species": "CO", "spin_in_ωB97M-V": "singlet", "in_PBE0-D3(BJ)": {"bond_lengths_Å": {"C–O": [1.12]}, "atoms_Å": "C 0.000 0.000 0.000; O -1.112 0.001 -0.160"}}], "relaxed_again_in_plane_waves": {"method": "From the same search, relaxed in rev-vdW-DF2 with the spin held, and with vibrations by finite differences. Its entropy is harmonic, at 1 bar, with softer modes raised to 50 cm⁻¹.", "species": [{"species": "Mo(CO)6", "in_rev-vdW-DF2": {"spin": "singlet", "entropy_at_298_K_J_per_mol_K": 509, "wavenumbers_cm⁻¹_(imaginary_as_negative)": "50 51 51 74 74 74 74 75 75 334 334 335 385 385 385 399 400 414 468 468 468 510 511 511 600 600 601 1982 1982 1984 2007 2008 2101"}}]}, "run_times": ["search over shapes, conformers and spins, with the learned potential OrbMol-v2, 3 runs (2 to 13 atoms): 9 to 106 s each on 4 vCPUs (AMD EPYC, Intel Xeon).", "rev-vdW-DF2 relaxations and vibrations in plane waves, in the DFT code (13 atoms): 1,533 s on 8 vCPUs (AMD EPYC).", "single points in four functionals in plane waves, in the DFT code, 4 runs (2 to 13 atoms): 57 to 152 s each on 8 vCPUs (AMD EPYC).", "PBE0-D3(BJ) relaxations and vibrations, in the DFT code, 2 runs (11 to 13 atoms): 269 to 379 s each on 8 vCPUs (AMD EPYC).", "single points in four functionals, with PBE0's charges and bond orders, in the DFT code, 2 runs (11 to 13 atoms): 126 to 164 s each on 8 vCPUs (AMD EPYC).", "survey of the ways to fall apart, with the learned potential OrbMol-v2 (13 atoms): 40 s on 4 vCPUs (Intel Xeon).", "PBE0 single points without and with spin–orbit coupling, in the DFT code (13 atoms): 16 s on 8 vCPUs (AMD EPYC).", "CCSD(T) in a triple-zeta basis, and MP2 in a quadruple-zeta one, in the DFT code, 2 runs (11 to 13 atoms): 321 to 675 s each on 16 vCPUs (AMD EPYC).", "PBE0 single points without and with spin–orbit coupling, in the DFT code, 2 runs (2 to 11 atoms): 4 to 13 s each on 4 vCPUs (AMD EPYC).", "PBE0-D3(BJ) relaxations and vibrations, in the DFT code (2 atoms): 9 s on 4 vCPUs (AMD EPYC).", "single points in four functionals, with PBE0's charges and bond orders, in the DFT code (2 atoms): 7 s on 4 vCPUs (AMD EPYC).", "CCSD(T) in a triple-zeta basis, and MP2 in a quadruple-zeta one, in the DFT code (2 atoms): 4 s on 4 vCPUs (AMD EPYC)."]}